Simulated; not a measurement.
{"formula": "BaZn2Sn2O7", "space_group": "I4/mmm", "property": "spin–orbit splittings at the band edges", "method": {"name": "r²SCAN with spin–orbit coupling", "program": "dft", "known_error": "In our tests on 11 semiconductors with no atom heavier than tellurium, r²SCAN's split-off energies were typically 5% under the measured ones (in Carrier and Wei, arXiv:cond-mat/0403409), while its gaps are usually too narrow, and its spin splittings have had only one test against measurement (Sakano et al., arXiv:1205.3005)."}, "notes": ["The bands, and so the gap, were made self-consistent with spin–orbit coupling, with no atom moved.", "The crystal has an inversion, which with time reversal keeps every level twofold, so no band's spins are split.", "Coordinates of k are in the reciprocal axes of the conventional cell.", "The remaining notes are on the crystal's structure and ground state.", "The gap of an oxide of Zn, Cd, In or tetravalent Sn in r²SCAN is often half the real one."], "values": {"r²SCAN_gap_without_the_coupling_eV": 1.83, "r²SCAN_gap_with_the_coupling_eV": 1.83, "valence_top_at": "near k = (0.5, 0.5, 0.08)", "conduction_bottom_at": "Γ", "valence_spin_splitting_meV": 0, "valence_spin_splitting_coefficient_α_eV_Å": 0, "conduction_spin_splitting_meV": 0, "conduction_spin_splitting_coefficient_α_eV_Å": 0}, "structure": {"cell": {"a": 4.156, "c": 17.29}, "sites": [["Ba", "2a", 0, 0, 0], ["Zn", "4d", 0, 0.5, 0.25], ["Sn", "4e", 0, 0, 0.3831], ["O", "2b", 0, 0, 0.5], ["O", "4e", 0, 0, 0.2649], ["O", "8g", 0, 0.5, 0.1212]], "relaxed_in": "r²SCAN", "starting_structure": "a calculated one from the Alexandria database"}, "ground_state": {"method": "r²SCAN", "program": "dft", "energy_above_hull_meV_per_atom": 75, "magnetic_order": "none"}, "notes_on_the_results": {"notes": ["Without the coupling, neither edge is a threefold level that lies clear of the other bands, so no split-off energy is given."]}, "run_times": {"this_property": ["r²SCAN+SOC single point with band energies (12 atoms, 64 k-points, with a search for the band edges over many further k-points): 14 s on 16 vCPUs (AMD EPYC)."]}}